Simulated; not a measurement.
{"material": "AlN with Gd on 33.3% of the cation sites, as a (0001) film at +3% biaxial strain", "series": ["AlN with 16 X on cation sites, in a cell of 48 formula units, as a film at +3% strain: the element X changes", "AlN with n Gd on cation sites, in a cell of 48 formula units, as a film at +3% strain: the number n changes", "AlN with 16 Gd on cation sites, in a cell of 48 formula units, as a film: the strain changes"], "method": "Plane-wave PAW DFT in our DFT code, with static nuclei, in a neutral periodic cell of 48 formula units, Al32Gd16N48. Structures were searched with the learned potential PET-MAD, which also proposed the steps, and relaxed on r²SCAN+rVV10's forces at the k-point (¼, ¼, ¼). Values in r²SCAN, PBEsol and LDA are each relaxed again in that functional, on its own lattice, and HSE06's are single points on the r²SCAN+rVV10 structures. Energies, gaps and charges are taken on four k-points that include Γ, after a search for lower electronic states, which also tries spin in the main method, and in the others if the gap is narrow. A gap is between the last filled and the first empty level there, a defect's included. The smooth cutoff is centred at 570 eV, or 510 eV in HSE06. The film is a bulk cell with no surfaces, whose plane is held at this strain from the same composition's stress-free wurtzite phase (positive is tensile). Its height is free. The cations are in one fixed quasi-random arrangement. The 4f shell of Gd is held in the core. Coordinations are Hoppe's effective ones, with their weighted bond lengths. The layered structure is the wurtzite's own cell, relaxed with each column's mean buckling held at zero, so it needn't be a minimum. Two cells' levels are lined up by the mean electrostatic potential at their N atoms. There is no vibrational, surface or interface energy.", "known_errors": ["The checks against measurements give mean differences, for r²SCAN+rVV10 unless another method is named. Our marks were set beforehand. A value's is in brackets, and changes between compositions or stresses have to be within 50% of their size, with 80% going the right way.", "The lattice constant a, against AlScN and GaScN films: 0.8% off on 13 values (mark 1%); the changes are 31% off; 9 of 9 go the right way. This met our marks.", "The ratio c/a, against AlScN, AlBN, GaScN and ZnMgO films: 0.9% off on 20 values (mark 1.5%); the changes are 33% off; 12 of 12 go the right way. This met our marks.", "The HSE06 gap, against AlScN, AlBN, AlYN and ZnMgO films: 12% off on 13 values (mark 10%); the changes are 39% off; 7 of 8 go the right way. This missed our marks.", "The dopant's share past which rock salt is lower than wurtzite, against where it first appears in films: 33% off on 4 values (mark 25%). This missed our marks. It's 49% against 35 to 40% in AlScN, 37% against 58% in ZnMgO, and 19% against 30% in AlCrN.", "Other dopants weren't checked, nor the effects of vacancies or strain.", "VASP's r²SCAN+rVV10 differs by 1% on 7 energies (of 339 meV per formula unit on average).", "In undoped crystals, on 33 energies (of 350 meV per formula unit on average), the differences from the RPA are 3% for r²SCAN+rVV10, 5% for r²SCAN, 9% for PBEsol, 6% for LDA and 4% for HSE06.", "A doped cell's stress-free phases are searched twice, the second time harder. So a lower form may remain.", "Another quasi-random arrangement of the dopants changed 36 energies between phases by 5% on average, and 27 meV per formula unit at most."], "energy_over_the_wurtzite_phase_meV_per_formula_unit": {"layered hexagonal (held flat)": {"r²SCAN+rVV10": 237.5, "r²SCAN": 238.5, "PBEsol": 202.4, "LDA": 208.3, "HSE06": 236.8, "methods_agree_on_the_sign": "yes"}}, "lowest_of_these": {"r²SCAN+rVV10": "wurtzite", "r²SCAN": "wurtzite", "PBEsol": "wurtzite", "LDA": "wurtzite", "HSE06": "wurtzite"}, "changes": {"from": "AlN with Gd on 33.3% of the cation sites, as a (0001) film at 0% biaxial strain", "the layered hexagonal (held flat) phase's energy over the wurtzite phase's, in meV per formula unit": {"r²SCAN+rVV10": -138.4, "r²SCAN": -131.6, "PBEsol": -140.3, "LDA": -147.9, "HSE06": -133.1, "methods_agree_on_the_sign": "yes"}, "the wurtzite phase's gap, in eV": {"r²SCAN+rVV10": -0.27, "r²SCAN": -0.26, "PBEsol": -0.22, "LDA": -0.28, "HSE06": -0.24, "methods_agree_on_the_sign": "yes"}, "the wurtzite phase's last filled and first empty levels, in eV": {"HSE06": [0.07, -0.17]}}, "phases": {"wurtzite": {"search": "PET-MAD relaxed 17 starts, of which 16 kept this phase, and r²SCAN+rVV10 refined 1.", "r²SCAN+rVV10": {"a_A": 3.45, "c_A": 5.083, "c_over_a": 1.473, "mean_u": 0.4031, "least_and_most_buckling_of_a_column_A": [0.15, 0.68], "volume_per_cation_site_A3": 26.2, "by_element": {"Al": {"coordination": 3.9, "bond_A": 1.945, "bader_charge_e": 2.47}, "Gd": {"coordination": 4.2, "bond_A": 2.291, "bader_charge_e": 1.87}, "N": {"coordination": 3.3, "bond_A": 1.992, "bader_charge_e": -2.27}}, "mean_stress_in_the_plane_GPa": 7.1}, "r²SCAN": {"a_A": 3.457, "c_A": 5.096}, "PBEsol": {"a_A": 3.455, "c_A": 5.056}, "LDA": {"a_A": 3.427, "c_A": 5.012}, "gap_eV": {"r²SCAN+rVV10": 2.68, "r²SCAN": 2.72, "PBEsol": 2.28, "LDA": 2.24, "HSE06": 3.44}}, "layered hexagonal (held flat)": {"r²SCAN+rVV10": {"a_A": 3.45, "c_A": 4.818, "c_over_a": 1.397, "mean_u": 0.5, "least_and_most_buckling_of_a_column_A": [0.0, 0.0], "volume_per_cation_site_A3": 24.84, "by_element": {"Al": {"coordination": 3.6, "bond_A": 1.908, "bader_charge_e": 2.48}, "Gd": {"coordination": 4.4, "bond_A": 2.26, "bader_charge_e": 1.86}, "N": {"coordination": 3.1, "bond_A": 1.95, "bader_charge_e": -2.27}}, "mean_stress_in_the_plane_GPa": -6.6}, "r²SCAN": {"a_A": 3.457, "c_A": 4.853}, "PBEsol": {"a_A": 3.455, "c_A": 4.757}, "LDA": {"a_A": 3.427, "c_A": 4.705}, "gap_eV": {"r²SCAN+rVV10": 1.69, "r²SCAN": 1.78, "PBEsol": 1.24, "LDA": 1.15, "HSE06": 2.36}, "last_filled_and_first_empty_levels'_shifts_from_the_wurtzite_phase_eV": {"HSE06": [0.71, -0.37]}}}, "r²SCAN+rVV10_structure_of_the_wurtzite_phase": {"cell_A": [[10.351, 0.0, 0.0], [0.0, 11.952, 0.0], [0.0, 0.0, 10.166]], "fractional_positions": {"Al": "0.9980 0.0182 0.9995; 0.1654 0.2400 0.0015; 0.9951 0.1558 0.2504; 0.9915 0.0143 0.5057; 0.1393 0.2577 0.5035; 0.9912 0.1734 0.7530; 0.1582 0.4103 0.7529; 0.9876 0.6770 0.2671; 0.1455 0.9294 0.2617; 0.9839 0.4940 0.5177; 0.9887 0.6734 0.7430; 0.1534 0.9250 0.7552; 0.3280 0.1682 0.2701; 0.5116 0.4051 0.2681; 0.5199 0.2469 0.4863; 0.3430 0.4931 0.0105; 0.5063 0.7424 0.9969; 0.5228 0.9198 0.2651; 0.5239 0.7505 0.5107; 0.5138 0.9047 0.7448; 0.8303 0.2434 0.9929; 0.6787 0.1542 0.2680; 0.6816 0.9951 0.5064; 0.8335 0.2474 0.5101; 0.6775 0.1624 0.7394; 0.8276 0.4104 0.7468; 0.6529 0.4944 0.9964; 0.8419 0.9229 0.2676; 0.6835 0.5021 0.5123; 0.8272 0.7499 0.5134; 0.6758 0.6663 0.7500; 0.8442 0.9279 0.7412", "Gd": "0.1548 0.4080 0.2296; 0.9892 0.4951 0.9716; 0.1513 0.7594 0.9998; 0.1502 0.7607 0.4925; 0.3381 0.9946 0.0016; 0.5060 0.2557 0.0152; 0.3419 0.9972 0.4831; 0.3259 0.1659 0.7267; 0.5097 0.4127 0.7321; 0.3427 0.6772 0.2383; 0.3279 0.4894 0.4813; 0.3365 0.6719 0.7454; 0.6739 0.0012 0.9927; 0.8303 0.4063 0.2487; 0.8245 0.7635 0.9869; 0.6754 0.6656 0.2461", "N": "0.9940 0.0034 0.1936; 0.1622 0.2177 0.1914; 0.9880 0.1703 0.4420; 0.1254 0.4102 0.4508; 0.0008 0.0143 0.6919; 0.1321 0.2612 0.6908; 0.9983 0.1769 0.9431; 0.1866 0.4024 0.9599; 0.9871 0.5332 0.1915; 0.1446 0.7681 0.2356; 0.9689 0.6524 0.4588; 0.1383 0.9433 0.4425; 0.9945 0.4980 0.7133; 0.1413 0.7655 0.7200; 0.9884 0.6702 0.9232; 0.1439 0.9407 0.9405; 0.3440 0.0029 0.2382; 0.5063 0.2396 0.2444; 0.3214 0.1959 0.4592; 0.5341 0.4097 0.4581; 0.3347 0.9705 0.7132; 0.5257 0.2305 0.6755; 0.3222 0.1746 0.9481; 0.4945 0.4314 0.9496; 0.3550 0.4798 0.2148; 0.5144 0.7796 0.1804; 0.3573 0.6833 0.4712; 0.5386 0.9030 0.4497; 0.3072 0.4866 0.6997; 0.5326 0.7525 0.6933; 0.3443 0.6552 0.9840; 0.5099 0.8870 0.9264; 0.6773 0.0001 0.2213; 0.8323 0.2209 0.1838; 0.6815 0.1592 0.4536; 0.8307 0.4104 0.4734; 0.6756 0.9986 0.6978; 0.8335 0.2482 0.6961; 0.6809 0.1752 0.9244; 0.8002 0.4001 0.9410; 0.6462 0.4813 0.1841; 0.8526 0.7724 0.2116; 0.6747 0.6627 0.4661; 0.8415 0.9183 0.4593; 0.6942 0.5133 0.6958; 0.8322 0.7582 0.7040; 0.6495 0.6497 0.9434; 0.8603 0.9402 0.9244"}}, "run_times": ["one phase's search with PET-MAD, and its r²SCAN+rVV10 relaxations in our DFT code (96 atoms): 196 s on 4 vCPUs (AMD EPYC).", "one phase's search with PET-MAD, and its r²SCAN+rVV10 relaxations in our DFT code (96 atoms): 197 s on 8 vCPUs (AMD EPYC).", "one phase's r²SCAN+rVV10 relaxations in our DFT code as a clamped film, with starts and steps from PET-MAD (96 atoms): 146 s on 8 vCPUs (AMD EPYC).", "one route's r²SCAN+rVV10 relaxations and elastic bands in our DFT code, with starts and steps from PET-MAD (96 atoms): 1,332 s on 8 vCPUs (Intel Xeon).", "r²SCAN+rVV10 single points in our DFT code, with a search for lower electronic states and Bader charges (96 atoms): 698 s on 8 vCPUs (Intel Xeon).", "the phases, bands and saddle relaxed again in r²SCAN, in our DFT code, with steps from PET-MAD (96 atoms): 527 s on 8 vCPUs (AMD EPYC).", "r²SCAN single points in our DFT code, with a search for lower electronic states (96 atoms): 243 s on 8 vCPUs (AMD EPYC 9755).", "the phases, bands and saddle relaxed again in PBEsol, in our DFT code, with steps from PET-MAD (96 atoms): 811 s on 8 vCPUs (Intel Xeon).", "PBEsol single points in our DFT code, with a search for lower electronic states (96 atoms): 388 s on 8 vCPUs (Intel Xeon).", "the phases, bands and saddle relaxed again in LDA, in our DFT code, with steps from PET-MAD (96 atoms): 1,111 s on 8 vCPUs (Intel Xeon).", "LDA single points in our DFT code, with a search for lower electronic states (96 atoms): 299 s on 8 vCPUs (Intel Xeon).", "HSE06 single points in our DFT code, with a search for lower electronic states (96 atoms): 1,159 s on 16 vCPUs (Intel Xeon)."]}